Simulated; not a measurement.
{"formula": "RbMnAsCl6", "space_group": "P312", "property": "altermagnetism and spin splitting", "method": {"name": "r²SCAN+U+rVV10 (U = 1.7 eV on Mn)", "program": "dft", "known_error": "Its classing of a given order agreed with a second analysis for all 137 antiferromagnets in our tests, so it is as sure as the calculated order and structure."}, "notes": ["These values belong to the calculated collinear order, which may well not be the real one, and another order would have others.", "The remaining notes are on the crystal's structure and ground state.", "In our tests on five chlorides and bromides, the gap in r²SCAN with a U was up to 1.5 eV too narrow.", "r²SCAN+U+rVV10 can choose the wrong magnetic order, or give one to a crystal that really has none."], "caution": "The crystal's structure or ground state is in some doubt; see the notes after the results.", "values": {"is_altermagnet": false, "largest_spin_moment_within_a_sphere_μB": 4.49}, "structure": {"cell": {"a": 6.519, "c": 7.198}, "sites": [["Rb", "1a", 0, 0, 0], ["Mn", "1d", "1/3", "2/3", 0.5], ["As", "1f", "2/3", "1/3", 0.5], ["Cl", "6l", 0.3711, 0.0036, 0.7003]], "relaxed_in": "r²SCAN+U+rVV10 (U = 1.7 eV on Mn)", "starting_structure": "a calculated one from the Alexandria database"}, "ground_state": {"method": "r²SCAN+U+rVV10", "program": "dft", "energy_above_hull_meV_per_atom": 63, "magnetic_order": "antiferromagnetic", "kind_of_order_is_decided_in_this_method": false}, "notes_on_the_results": {"notes": ["In the calculated order, spins are opposed in 2/3 of the Mn–Mn pairs at 6.52 Å and in all at 7.20 Å. The real crystal's pattern can be another.", "It isn't an altermagnet, since a translation takes one spin's atoms to the other's, which makes the two spins' bands the same at every k-point. None of the orders that were searched is one.", "The remaining notes are on the crystal's structure and ground state.", "The magnetic order is undecided, since the lowest states are too close to rank with confidence."]}}